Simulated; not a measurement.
{"material": "amorphous SiO₂/largely crystalline HfO₂ with an oxide layer of 75% Li and 25% Dy", "family": "dipole layers between amorphous silica and largely crystalline hafnia", "design": {"dopant": "Li", "codopant": "Dy", "share": 25}, "added_cations_1e14_per_cm2": {"Dy": 1.81, "Li": 5.44}, "method": "Learned potentials made this structure. NEP89 quenched the two films, and PET-MAD relaxed them, and then, with every mass set to 25 u, melted the middle of the stack at 5000 K, held it at 3200 K for 4.5 ps, cooled it to 1400 K in 9 ps and then to 100 K, and relaxed it. r²SCAN in our DFT code at 500 eV (PAW, Γ point, dipole correction) then relaxed it for up to 12 steps, towards 0.12 eV/Å. Atoms tagged 0 stayed where the potentials put them, and those tagged 2 moved as one body. The undoped stacks' and crystalline oxides' values were calculated beforehand in our DFT code, with the same PAW files. A threshold shift is the vacuum step of a blank, which is the same stack with a layer of HfO₂, less this stack's. The learned potential is poor for open 4f shells, so it melted Y in place of Dy, and only the DFT relaxation tells the two apart. There Dy is trivalent, with its 4f electrons held in the core, so their levels are left out of the gap.", "check_against_measurements": "This method missed its check: for six elements, differences between mean shifts were 0.32 V off, where 0.25 was allowed and predicting no change gives 0.44. That supports a large change's direction, and not its size. The other quantities are unchecked. Measured with Dy alone, in other stacks: about −0.25 V from a 1 nm cap, of which an unknown share reached the interface (Van Elshocht et al., Journal of Vacuum Science and Technology B 27, 209, 2009). No measured shift was compared for Li.", "limits": "There is no silicon channel, gate metal or fixed charge, and the layer was put at the interface by hand. The potentials have no explicit long-range electrostatics. PET-MAD's energies favour large dipoles more than r²SCAN's do, so it probably exaggerates differences between layers. The slab's free faces can set its gap. The melt's height is fixed by an assumed volume for each oxide, which the added thickness mostly repeats.", "note": "This is one small glass. Its step scatters from glass to glass by 0.6 to 1.2 V, depending on the layer, so only the mean of many is a prediction. A state's shares are as our DFT code divides it among the atoms, and another division would give other shares.", "caution": "Some of these results are doubtful; see the notes after them.", "zero_of_the_shifts": "The blank only adds HfO₂ to HfO₂, which should shift nothing, yet its vacuum step lies 0.26 ± 0.05 V from that of the stack with no layer, for an unknown cause. So the zero of these shifts is unsure by about that much, and those from the blank were mostly more negative than the measured ones.", "threshold_shift_of_all_cells_V": {"mean": -0.707, "standard_error": 0.075, "cells": 128, "mean_from_the_stack_with_no_layer": -0.443}, "r2SCAN": {"vacuum_step_hafnia_less_silica_eV": -1.741, "slab_gap_eV": 3.723, "highest_filled_state_shares": {"Si": 0.05, "O": 0.93, "Hf": 0.0, "Dy": 0.0, "Li": 0.01}, "lowest_empty_state_shares": {"Si": 0.0, "O": 0.39, "Hf": 0.6, "Dy": 0.0, "Li": 0.0}, "threshold_shift_V": 1.119, "largest_force_left_eV_per_angstrom": 0.149, "dopants": {"Dy": {"effective_coordination_number": 4.81, "oxygen_bond_angstrom": 2.235, "share_of_its_oxygens_on_Si": 0.7, "share_of_its_oxygens_on_Hf": 0.4}, "Li": {"effective_coordination_number": 3.02, "oxygen_bond_angstrom": 1.981, "share_of_its_oxygens_on_Si": 0.5, "share_of_its_oxygens_on_Hf": 0.6}}, "Si_O_Si_bridges": 41, "oxygens_on_one_Si": 14, "O_O_bonds": 0}, "structure_from_the_learned_potentials": {"cell_angstrom": [10.5, 10.5, 28.0], "elements": "Si O O Si Si O O O O Si O O O Si O Si O Si O O O O Si O Si Si Si Si O O Si O O O Si Si Si Si O O O O Si O O O Si O O O O O O O O Si O O O O O O O O O Si O Si O Si O Si O O O Hf O O Hf O Hf Hf Hf O O Hf Hf O Hf O O O Hf O Hf O O O O O Hf Hf O O Hf O Hf O O O O O O Hf Hf O O Hf O O O O O Hf O Hf O O O Hf O Hf O O O Hf Hf O O Hf O O O O O O O Dy Li O Li O O Li Li Li Li Dy", "tags": "01111010111010101101110001110011001101001000010100111111110111100010000121221121212121122221121111212221221111211112212212112222221221121211212111111111111111", "positions_angstrom": [[6.169, 8.598, 8.545], [1.069, 2.458, 11.95], [9.987, 3.134, 9.958], [8.195, 0.636, 11.439], [8.873, 4.551, 13.86], [3.147, 6.063, 6.786], [7.071, 9.853, 14.206], [7.966, 6.501, 6.043], [5.448, 8.3, 10.022], [8.699, 9.871, 14.124], [10.464, 8.646, 17.118], [3.481, 0.656, 8.206], [9.849, 4.105, 12.672], [1.668, 5.991, 7.476], [7.101, 9.964, 11.14], [1.436, 3.488, 6.177], [1.397, 10.286, 12.842], [1.891, 1.304, 12.746], [7.749, 8.847, 8.737], [4.114, 5.439, 13.391], [5.106, 1.282, 10.197], [2.081, 7.658, 11.336], [9.06, 3.06, 6.523], [9.16, 4.525, 7.167], [2.323, 1.757, 8.394], [0.201, 3.703, 11.325], [7.124, 6.187, 11.808], [2.058, 6.263, 10.529], [2.502, 4.258, 5.164], [5.231, 5.897, 5.386], [8.725, 7.727, 9.545], [8.005, 6.579, 10.528], [0.892, 1.212, 8.915], [1.892, 6.64, 8.956], [6.03, 8.844, 11.453], [7.221, 2.585, 15.672], [6.396, 6.218, 6.53], [5.474, 9.496, 14.131], [6.425, 4.864, 7.467], [9.197, 1.808, 7.556], [3.843, 8.925, 17.382], [5.918, 7.503, 7.386], [6.14, 3.351, 6.89], [2.119, 2.193, 6.841], [5.834, 2.175, 7.96], [2.953, 2.714, 9.593], [3.899, 4.96, 5.813], [4.926, 9.434, 12.535], [10.445, 3.09, 5.582], [4.702, 3.563, 6.141], [5.25, 8.074, 14.817], [3.176, 1.055, 11.747], [0.954, 5.104, 10.956], [1.922, 8.44, 15.657], [6.614, 7.625, 12.35], [3.895, 2.159, 10.817], [3.474, 5.508, 10.734], [9.033, 0.749, 10.032], [7.493, 2.953, 6.008], [5.92, 5.233, 11.364], [9.34, 8.344, 14.201], [9.83, 8.41, 10.441], [9.144, 10.364, 12.626], [9.209, 6.753, 8.374], [0.376, 6.528, 6.556], [5.028, 0.92, 8.624], [7.602, 1.951, 12.025], [9.854, 1.72, 9.038], [5.696, 10.062, 8.124], [9.309, 6.097, 6.926], [1.32, 4.409, 7.537], [4.415, 4.963, 11.906], [7.275, 10.2, 21.018], [8.845, 1.066, 18.883], [2.021, 2.464, 22.784], [5.525, 3.836, 21.309], [9.029, 6.317, 18.819], [3.132, 1.066, 17.106], [3.777, 6.42, 22.411], [5.54, 1.124, 18.629], [2.025, 3.834, 21.311], [3.945, 1.885, 15.409], [9.024, 9.086, 21.311], [1.246, 6.811, 13.888], [5.528, 5.274, 22.835], [7.208, 2.223, 18.676], [0.312, 7.388, 18.759], [7.273, 7.674, 20.827], [0.277, 6.421, 22.411], [0.272, 7.673, 20.827], [9.025, 7.716, 22.784], [5.608, 8.756, 19.262], [2.024, 9.733, 17.197], [5.526, 0.024, 22.834], [0.161, 7.289, 15.386], [0.341, 6.049, 17.064], [9.017, 8.862, 19.195], [8.379, 3.158, 14.66], [2.022, 7.714, 22.786], [9.365, 5.47, 15.12], [2.024, 9.085, 21.313], [7.276, 6.421, 22.41], [3.77, 7.673, 20.828], [9.392, 0.154, 15.347], [0.275, 1.172, 22.409], [0.275, 10.199, 21.021], [0.1, 2.323, 18.646], [5.527, 6.293, 18.972], [0.494, 0.681, 17.559], [8.925, 3.651, 19.093], [0.271, 2.423, 20.825], [4.214, 3.372, 16.914], [1.872, 8.966, 19.087], [9.061, 4.969, 17.291], [7.28, 7.603, 18.707], [9.025, 0.024, 22.835], [3.768, 2.423, 20.825], [5.522, 5.025, 17.472], [0.276, 4.95, 21.022], [2.026, 0.023, 22.835], [1.993, 3.207, 19.006], [5.522, 2.466, 22.78], [3.966, 6.121, 16.854], [3.83, 7.472, 18.71], [2.028, 5.273, 22.836], [3.775, 1.172, 22.409], [9.022, 2.466, 22.78], [3.775, 4.949, 21.021], [5.522, 7.715, 22.783], [9.025, 3.837, 21.309], [7.169, 3.679, 16.964], [7.276, 1.172, 22.408], [3.774, 10.199, 21.021], [2.095, 6.42, 18.937], [7.405, 8.936, 17.15], [5.524, 9.087, 21.31], [3.899, 2.306, 18.632], [7.27, 2.425, 20.824], [5.521, 3.649, 19.12], [9.014, 10.143, 17.414], [9.026, 5.274, 22.835], [5.838, 2.579, 14.846], [7.276, 4.952, 21.019], [4.608, 0.137, 14.854], [10.26, 3.321, 16.961], [4.41, 3.296, 11.84], [2.377, 1.933, 14.191], [0.324, 8.478, 12.3], [6.277, 2.841, 12.742], [7.723, 5.406, 13.109], [1.941, 4.956, 17.814], [7.546, 1.338, 16.666], [7.194, 6.189, 17.006], [10.211, 1.944, 15.553], [5.483, 9.887, 17.783], [3.072, 9.516, 11.755], [6.874, 7.694, 15.74], [3.416, 6.927, 14.823]]}, "structure_after_r2SCAN": {"cell_angstrom": [10.5, 10.5, 28.0], "elements": "Si O O Si Si O O O O Si O O O Si O Si O Si O O O O Si O Si Si Si Si O O Si O O O Si Si Si Si O O O O Si O O O Si O O O O O O O O Si O O O O O O O O O Si O Si O Si O Si O O O Hf O O Hf O Hf Hf Hf O O Hf Hf O Hf O O O Hf O Hf O O O O O Hf Hf O O Hf O Hf O O O O O O Hf Hf O O Hf O O O O O Hf O Hf O O O Hf O Hf O O O Hf Hf O O Hf O O O O O O O Dy Li O Li O O Li Li Li Li Dy", "tags": "01111010111010101101110001110011001101001000010100111111110111100010000121221121212121122221121111212221221111211112212212112222221221121211212111111111111111", "positions_angstrom": [[6.169, 8.598, 8.545], [0.948, 2.716, 11.711], [9.797, 3.176, 9.832], [8.065, 0.695, 11.287], [8.38, 4.483, 13.589], [3.147, 6.063, 6.786], [6.657, 9.957, 13.971], [7.966, 6.501, 6.043], [5.364, 8.304, 9.951], [8.277, 9.859, 13.925], [9.94, 8.611, 16.814], [3.481, 0.656, 8.206], [9.542, 4.09, 12.57], [1.668, 5.991, 7.476], [6.894, 10.102, 10.99], [1.436, 3.488, 6.177], [1.141, 10.459, 12.344], [1.626, 1.47, 12.478], [7.749, 8.847, 8.737], [3.84, 5.47, 13.455], [5.034, 1.324, 10.193], [1.892, 7.69, 11.356], [9.06, 3.06, 6.523], [9.16, 4.525, 7.167], [2.323, 1.757, 8.394], [-0.099, 3.857, 11.188], [6.758, 6.277, 11.588], [1.718, 6.302, 10.538], [2.502, 4.258, 5.164], [5.231, 5.897, 5.386], [8.601, 7.648, 9.529], [7.668, 6.496, 10.292], [0.892, 1.212, 8.915], [1.892, 6.64, 8.956], [5.902, 8.927, 11.351], [6.69, 2.547, 15.379], [6.396, 6.218, 6.53], [5.085, 9.507, 13.928], [6.425, 4.864, 7.467], [9.197, 1.808, 7.556], [3.142, 8.732, 16.83], [5.918, 7.503, 7.386], [6.14, 3.351, 6.89], [2.119, 2.193, 6.841], [5.834, 2.175, 7.96], [2.952, 2.782, 9.519], [3.899, 4.96, 5.813], [4.662, 9.432, 12.309], [10.445, 3.09, 5.582], [4.702, 3.563, 6.141], [4.862, 8.063, 14.56], [3.105, 1.304, 11.783], [0.388, 5.36, 10.801], [1.193, 8.696, 15.051], [6.629, 7.767, 12.245], [3.879, 2.293, 10.772], [2.845, 5.232, 10.956], [9.05, 0.696, 9.987], [7.493, 2.953, 6.008], [5.299, 5.791, 11.169], [8.837, 8.313, 14.0], [9.618, 8.245, 10.568], [8.889, 10.381, 12.515], [9.209, 6.753, 8.374], [0.376, 6.528, 6.556], [5.028, 0.92, 8.624], [7.534, 2.07, 11.783], [9.854, 1.72, 9.038], [5.696, 10.062, 8.124], [9.309, 6.097, 6.926], [1.32, 4.409, 7.537], [4.086, 5.058, 11.937], [6.635, 10.262, 20.652], [8.252, 1.106, 18.58], [1.381, 2.527, 22.417], [4.885, 3.898, 20.942], [8.39, 6.366, 18.485], [2.597, 1.0, 16.813], [3.137, 6.482, 22.045], [4.937, 1.141, 18.284], [1.385, 3.897, 20.944], [3.454, 1.854, 15.137], [8.384, 9.148, 20.945], [0.795, 6.608, 13.77], [4.888, 5.337, 22.468], [6.6, 2.224, 18.347], [-0.288, 7.376, 18.444], [6.633, 7.736, 20.46], [-0.363, 6.484, 22.045], [-0.368, 7.736, 20.46], [8.385, 7.778, 22.418], [4.936, 8.803, 18.85], [1.389, 9.738, 16.778], [4.887, 0.087, 22.468], [-0.394, 7.2, 15.128], [-0.252, 5.994, 16.798], [8.394, 8.901, 18.852], [7.866, 3.106, 14.383], [1.382, 7.777, 22.42], [8.707, 5.49, 14.835], [1.384, 9.148, 20.946], [6.637, 6.483, 22.044], [3.13, 7.736, 20.461], [8.954, 0.159, 15.137], [-0.365, 1.234, 22.042], [-0.365, 10.261, 20.654], [-0.503, 2.356, 18.299], [4.902, 6.316, 18.616], [-0.061, 0.684, 17.309], [8.298, 3.701, 18.752], [-0.369, 2.485, 20.458], [3.644, 3.344, 16.574], [1.324, 8.969, 18.717], [8.426, 4.977, 17.002], [6.637, 7.636, 18.332], [8.385, 0.086, 22.468], [3.128, 2.485, 20.459], [4.9, 5.025, 17.132], [-0.363, 5.012, 20.655], [1.386, 0.086, 22.469], [1.386, 3.235, 18.64], [4.882, 2.528, 22.414], [3.257, 6.04, 16.596], [3.179, 7.468, 18.362], [1.388, 5.335, 22.47], [3.135, 1.234, 22.043], [8.382, 2.528, 22.414], [3.135, 5.012, 20.655], [4.883, 7.778, 22.416], [8.385, 3.899, 20.942], [6.567, 3.656, 16.635], [6.636, 1.235, 22.041], [3.134, 10.261, 20.655], [1.47, 6.405, 18.658], [6.884, 8.906, 16.765], [4.884, 9.149, 20.944], [3.282, 2.314, 18.296], [6.63, 2.488, 20.458], [4.893, 3.678, 18.77], [8.447, 10.157, 17.135], [8.386, 5.337, 22.468], [5.336, 2.522, 14.524], [6.636, 5.014, 20.652], [4.146, 0.087, 14.649], [9.617, 3.313, 16.617], [4.488, 3.446, 11.734], [1.835, 1.954, 14.039], [0.142, 8.562, 12.33], [6.134, 2.792, 12.578], [7.202, 5.172, 12.714], [1.416, 5.004, 17.412], [6.993, 1.299, 16.368], [6.576, 6.167, 16.676], [9.71, 1.968, 15.211], [4.733, 9.901, 17.333], [2.818, 9.578, 11.469], [6.5, 7.586, 15.332], [2.909, 7.066, 14.659]]}, "notes_on_the_results": {"known_limit": "Where our DFT code holds a lanthanide's 4f shell in the core, it uses pslibrary's PAW files with an added f projector. That projector was set by agreement with VASP, so a repeat in VASP isn't wholly independent. "}, "run_times": ["melt and quench of 2 cells with the learned potential PET-MAD, 64 runs (158 atoms): 2,567 to 4,824 s each on 4 vCPUs (AMD EPYC, Intel Xeon).", "r²SCAN relaxation in our DFT code, 128 runs (158 atoms): 110 to 700 s each on 16 vCPUs (AMD EPYC, Intel Xeon).", "HSE06 single point in our DFT code, 4 runs (158 atoms): 462 to 659 s each on 16 vCPUs (AMD EPYC)."]}